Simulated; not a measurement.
{"formula": "NbCo2Rh", "space_group": "P4/mmm", "property": "magnetic ground state among collinear orders", "method": {"name": "r²SCAN", "program": "dft", "known_error": "On metals of V to Ni other than oxides and halides in our tests, it told rightly whether a magnet has a net moment or is an antiferromagnet in 82 of 96, made strong magnets' net moments 14% too large on average, and gave moments to 13 of 22 that have no magnetic order. Its competing phases and elements may have used any of our builds. Put on one zero, their energies agreed within 0.13 meV per atom in nine of ten, but about one magnetic run in fifty ended in another state."}, "notes": ["The moments are spins alone, and a site's is that within a sphere whose radius is about 0.4 of its atom's shortest bond.", "Moments that are too large can reverse the polarisation's sign, as they do in iron.", "r²SCAN puts the magnetic metals Cr, Fe and Co too low in energy beside many of their compounds, so one that has been made can seem unstable, most of all where that element is among its competing phases.", "In our tests r²SCAN made most magnetic metals' net moments too large, a few by over half. A weak moment can be several times too large, and even a large one may not be real."], "caution": "Some of these results are doubtful; see the notes after them.", "structure": {"cell": {"a": 3.705, "c": 3.79}, "sites": [["Nb", "1a", 0, 0, 0], ["Co", "2e", 0, 0.5, 0.5], ["Rh", "1c", 0.5, 0.5, 0]], "relaxed_in": "r²SCAN", "starting_structure": "a calculated one from the Alexandria database"}, "values": {"magnetic_order": "ferromagnetic", "kind_of_order_is_decided_in_this_method": true, "net_moment_μB_per_formula_unit": 1.79, "magnetisation_T": 0.4, "site_moments_μB": {"Nb": -0.38, "Co": 1.27}, "spin_polarisation_at_fermi_level_percent": -87, "list_of_orders": [{"order": "parallel spins", "energy_meV_per_magnetic_atom": 0}, {"order": "spins opposed in none of the Co–Co pairs at 2.62 Å, none at 3.71 Å and half at 3.79 Å", "energy_meV_per_magnetic_atom": 10.1}, {"order": "spins opposed in none of the Co–Co pairs at 2.62 Å, none at 3.71 Å and all at 3.79 Å", "energy_meV_per_magnetic_atom": 33}, {"order": "spins opposed in half of the Co–Co pairs at 2.62 Å, half at 3.71 Å and all at 3.79 Å", "energy_meV_per_magnetic_atom": 36}, {"order": "spins opposed in all of the Co–Co pairs at 2.62 Å, none at 3.71 Å and all at 3.79 Å", "energy_meV_per_magnetic_atom": 73}]}, "ground_state": {"method": "r²SCAN", "program": "dft", "energy_above_hull_meV_per_atom": 42}, "notes_on_the_results": {"notes": ["By their coarse meshes of k-points, the list's energies can be several meV off.", "The polarisation is averaged over about 0.1 eV, and is negative since it favours the minority spin.", "The opposed moments on Nb are too small to count in the order's name, and over 0.5 μB they would make it ferrimagnetic.", "This is the lowest state found from 12 collinear starts. The list's distances and energies, per Co, are from rougher runs with fewer k-points, on the structure relaxed from parallel spins. With the two compared states relaxed and with the full k-points, the best other state lies 10.6 meV per Co higher. The best other state turns over less often than the simplest orders do, as with two layers up and two down, or unevenly, as with one spin in four. Against parallel spins, the lowest of the simplest lies at +33 meV per Co with the full k-points. The list leaves out further states, from +49 up."]}}